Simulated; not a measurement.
{"formula": "Mn3PtO8", "space_group": "R-3m", "property": "relaxed structure and formation energy", "method": {"name": "r²SCAN+U+rVV10 (U = 1.7 eV on Mn)", "program": "dft", "known_error": "On oxides and halides with a U in our tests, it missed measured formation enthalpies by 0.03 eV per atom and volumes by 2% on average. Its competing phases and elements may have used any of our builds. Put on one zero, their energies agreed within 0.13 meV per atom in nine of ten, but about one magnetic run in fifty ended in another state."}, "notes": ["A learned potential took the relaxation's first steps, and DFT finished it. No distortion of lower symmetry was looked for, except any that an order of spins or orbitals brings, so the crystal may be unstable against one.", "The values with spin–orbit coupling rest on a further run, with no atom moved and the spins started along c. All the others leave it out.", "The hull is built from a list of measured and predicted phases of these elements, in the same method. Most of those were relaxed by a learned potential and then loosely by DFT, which in a few left the potential's cell as it was.", "The energies of the metals with a U, and of O₂, F₂ and Cl₂, each have a shift that is fitted to measured formation enthalpies.", "A label such as O1 counts that element's sites, in the structure's order.", "The formation energy is relative to Mn's fitted energy, fcc Pt and O₂'s fitted energy.", "Our list of phases has no other structure of this formula, so none was compared.", "In our tests on oxides, the gap in r²SCAN with a U missed measured ones by 0.5 eV on average, and was about as often too wide as too narrow.", "With spin–orbit coupling a gap in r²SCAN+U+rVV10 is usually too narrow, so it needn't be nearer the real one than the gap without.", "r²SCAN+U+rVV10 can choose the wrong magnetic order, or give one to a crystal that really has none."], "caution": "Some of these results are doubtful; see the notes after them.", "structure": {"cell": {"a": 5.857, "c": 13.121}, "sites": [["Mn", "9d", 0.5, 0, 0.5], ["Pt", "3b", 0, 0, 0.5], ["O", "6c", 0, 0, 0.2385], ["O", "18h", 0.1597, 0.8403, 0.0939]], "relaxed_in": "r²SCAN+U+rVV10 (U = 1.7 eV on Mn)", "before_relaxation": {"source": "a calculated one from the Alexandria database", "space_group": "R-3m", "cell": {"a": 5.983, "c": 14.951}, "sites": [["Mn", "9d", 0.5, 0, 0.5], ["Pt", "3b", 0, 0, 0.5], ["O", "6c", 0, 0, 0.2302], ["O", "18h", 0.1608, 0.8392, 0.1018]]}}, "values": {"formation_energy_eV_per_atom": -1.465, "energy_above_hull_meV_per_atom": 98, "band_gap_eV": 1.42, "gap_is_direct": true, "least_direct_gap_eV": 1.42, "density_g_per_cm3": 6.24, "volume_Å3_per_atom": 10.83, "magnetic_order": "ferromagnetic", "kind_of_order_is_decided_in_this_method": false, "net_moment_μB_per_formula_unit": 9.0, "formation_energy_with_spin_orbit_eV_per_atom": -1.472, "band_gap_with_spin_orbit_eV": 1.31, "dimensions_of_bonding": 2, "is_polar": false, "nearest_neighbours_Å": {"Mn–O": 1.91, "Pt–O": 2.0}, "neighbours": {"Mn": "6 O (4 at 1.91 and 2 at 1.94 Å) [MnO₆ octahedron, angles 81 to 99°]", "Pt": "6 O at 2.00 Å [PtO₆ octahedron, angles 81 to 99°]", "O1": "3 Mn at 1.94 Å", "O2": "2 Mn at 1.91 Å and 1 Pt at 2.00 Å"}, "shortest_distances_of_other_pairs_Å": {"Mn–Mn": 2.93, "Mn–Pt": 2.93}, "lowest_mixture_of_other_formulas": [{"formula": "MnO2", "space_group": "P4_2/mnm", "share_of_atoms": 0.75, "formation_energy_eV_per_atom": -1.849, "structure_is_from": "the Materials Project"}, {"formula": "PtO2", "space_group": "Pnnm", "share_of_atoms": 0.25, "formation_energy_eV_per_atom": -0.707, "structure_is_from": "the Materials Project"}], "energy_above_that_mixture_meV_per_atom": 98}, "notes_on_the_results": {"notes": ["Through its 6 O, Mn shares edges with 4 Mn and 2 Pt. Through its 6 O, Pt shares edges with 6 Mn.", "The strongest bonds, judged by their lengths, form layers, and the shortest contact between those is O–O at 2.95 Å.", "The magnetic order is undecided, since the lowest states are too close to rank with confidence.", "The gap depends on the order: in r²SCAN+U+rVV10 and on the same k-points, another state, with opposed spins and no net moment, has a gap that is 0.33 eV wider.", "Occupations of the d shells' natural orbitals, out of 1 for each spin, with U = 1.7 eV on Mn: Mn, majority 0.99 × 3, 0.54, 0.51 and minority 0.32, 0.31, 0.11, 0.10 × 2.", "The band gap is direct, at the zone-boundary point k = (0, 0.5, 1). Both edges of the gap belong to the majority spin. Here k is in the reciprocal axes of the conventional cell."]}, "run_times": {"relaxation_and_ground_state": ["The learned potential PET-OMat, first guess at the structure, which DFT may not use (12 atoms): 8 s on 4 vCPUs (Intel Xeon).", "r²SCAN+U+rVV10 single point, 6 runs: from 9 s (12 atoms, 4×4×4 k-mesh, light settings) to 22 s (12 atoms, 6×6×6 k-mesh, spin-polarised, light settings) on 4 vCPUs (AMD EPYC), summing to 89 s.", "r²SCAN+U+rVV10 single point, 9 runs (spin-polarised, light settings): from 10 s (12 atoms, 6×6×6 k-mesh) to 40 s (24 atoms, 108 k-points) on 16 vCPUs (AMD EPYC), summing to 2.4 min.", "r²SCAN+U+rVV10 relaxation, 5 runs (spin-polarised): from 7 s (12 atoms, 4×4×4 k-mesh, 2 steps) to 30 s (24 atoms, 200 k-points, 3 steps) on 16 vCPUs (AMD EPYC), summing to 66 s.", "r²SCAN+U+rVV10 single point with band energies, 3 runs (12 atoms, 400 k-points, spin-polarised): from 10 s (bands at 12 k-points) to 14 s (bands at 69 k-points) on 16 vCPUs (AMD EPYC), summing to 35 s.", "r²SCAN+U+rVV10 single point with band energies (12 atoms, 50 k-points, bands at 12 k-points, spin-polarised): 11 s on 4 vCPUs (AMD EPYC).", "r²SCAN+U+rVV10+SOC single point with band energies, 2 runs (12 atoms, 50 k-points): 26 s (bands at 12 k-points) and 78 s (with a search for the band edges over many further k-points) on 16 vCPUs (AMD EPYC).", "Together these used 1.7 vCPU-hours."]}}